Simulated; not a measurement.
{"formula": "ZnGa2Se4", "space_group": "I-4", "property": "the band gap as a Kohn–Sham gap plus an explicit derivative discontinuity", "method": {"name": "the GLLB-SC potential, starting from the crystal as relaxed in r²SCAN", "program": "GPAW 26.7.0", "run_in": "GLLB-SC", "in_general": "Kuisma and colleagues' potential (2010) models exact exchange, and jumps when an electron is added. It runs self-consistently on the ground state's structure, in any antiferromagnetic order, without spin–orbit coupling. Against measured gaps (Tran and Blaha's list, 2017), at measured cells, ours err by 0.35 eV without bias for 29 common s–p semiconductors. They average 0.8 eV too high for 19 wide-gap insulators, and 0.9 too low for four copper(I) compounds. GPAW gives the levels and the discontinuity, and our own scripts find the band edges. Any check in JDFTx uses pseudopotentials from an atomic solver of our own, since it can't read GPAW's files."}, "structure": {"cell": {"a": 5.569, "c": 10.929}, "sites": [["Zn", "2a", 0, 0, 0], ["Ga", "2b", 0, 0, 0.5], ["Ga", "2c", 0, 0.5, 0.25], ["Se", "8g", 0.2362, 0.257, 0.6322]], "relaxed_in": "r²SCAN", "starting_structure": "a calculated one from the Materials Project"}, "values": {"band_gap_in_GLLB-SC_in_eV": 2.6, "excess_of_the_least_direct_gap_over_the_band_gap_in_GLLB-SC_in_eV": 0}, "notes_on_the_results": {"notes": ["Band gap in GLLB-SC, by GPAW, on the structure that r²SCAN gave: 2.60 eV, direct, at Γ.", "The Kohn–Sham levels lie 1.87 eV apart, and the derivative discontinuity raises the empty ones by 0.73 eV.", "Band gap in r²SCAN itself, by our DFT code in the ground state: 2.04 eV, direct, at Γ."]}, "run_times": {"this_calculation": ["GPAW, GLLB-SC ground state and band-edge search (7 atoms, 4×4×4 k-mesh): 61 s on 16 vCPUs (AMD EPYC)."]}}